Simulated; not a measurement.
{"series": "O₂ molecules in amorphous In–Ga oxides", "what_changes": "Ga's share of the cations, and the rate of cooling where the members' names differ in it", "about": "These values are gathered from the members' own records, and the series may have further members that aren't given here. A pair of members is compared in the methods that have both. The methods disagree on it if two put it in opposite orders, each by more than any stated margin, and it's otherwise too close to tell if one is within that margin. Signs are counted likewise. A percentage is null where the mean size is within the margin. Agreement between methods doesn't show that they're right.", "quantities": [{"quantity": "the mean over sites of the barrier of the lowest hop found at charge 0 (O₂ moves to another place), in eV"}, {"quantity": "the mean over sites of the level (0/−2) from the conduction edge, in eV", "methods_and_checks": ["Plane-wave PAW DFT in our DFT code, in periodic amorphous cells of about 72 metal atoms that a learned potential quenched and r²SCAN relaxed. r²SCAN found the structures, and the hybrids are single points there. DD-PBE0 has 1/ε∞ of exact exchange, and HISS is a double range-separated hybrid. Each site is an O that was chosen beside its cell's widest void. \"HSE06, relaxed\" is no single point, but has each structure converged again in HSE06. At each charge DFT relaxed starting structures about the site. Where a first round of those gave a form of the wanted sort, with an even number of electrons, a learned potential proposed more. The lowest form of that sort was taken, which needn't be the lowest in the cell. Where hops were searched, it then settled, step by step, into any lower minimum that it reaches with its charge kept, either over less than 0.2 eV or, if that minimum is no hop away, by a way no higher than its lowest hop. The film wasn't annealed about it. The two added O stay bonded: as a molecule at 0, a superoxide at −1 and a peroxide at −2. Unlike other even forms, the molecule was relaxed with spin, as a triplet, and has to keep at least 1.4 of its spin of 2 on its own atoms. Two separate added O may lie lower, and so may the charge −4, as two oxide ions. The first starts lay within about 3.5 Å of the chosen O, and were followed wherever they relaxed to. No dispersion correction was added, which would lower a molecule's energy in the film. Its turning and rattling are treated as harmonic vibrations, which is crude in a wide void. A formation energy has the Fermi level at the same method's conduction edge, counts O from ½O₂ at rest, and has Kumagai and Oba's correction for a charge's images. A level (q/q′) is the Fermi level at which those charges' lowest forms tie. Unless they say otherwise, levels are counted from the same method's conduction edge in the perfect cell, with its atoms at rest, so a positive one is in the band. The valence edge is that cell's highest filled level, and a level under it means that the holes would rather be in the band. Two charges' forms may lie at different places, and what is calculated from both then includes the energy of that move. A site that has no such form, as one that traps nothing, has no value. Two sites that lead to one form count once. The methods share their sites, so they can agree on a difference that is only the sites' scatter. At 30 sites of ten such defects in three compositions, r²SCAN's search was repeated with up to twice the starts and other random shakes. Of their 55 forms, 51 kept their energy within 0.05 eV. The other four differed by 0.3 to 0.5 eV (20 to 35% of r²SCAN's mean gap), two each way, so a search can miss a lower form. In cells four times as large, relaxed again in r²SCAN at the lower cutoff and with no new search, 55 formation energies moved by 0.13 eV, and 39 levels by 0.12 (root mean squares; both about 9% of that gap). Those of charged added O, of two holes and of two trapped electrons moved by up to 0.5. At the same structures, 16 r²SCAN levels differed in VASP by 0.04 eV, and 47 formation energies by 0.08 (root mean squares; 3 and 6% of that gap). From each method's conduction edge, 27 two-electron levels of added O, and of N, F or Cl in an O's place, lay on average 0.60 eV higher in r²SCAN than in the RPA with G₀W₀'s edge, and 0.42 higher in HSE06 (20 and 14% of G₀W₀'s gap). DD-PBE0's and HISS's differed from the RPA's by 2 and 4% of it (root mean squares). No energy or level of this defect in an amorphous film was compared with a measurement, so those and their trends with composition are unchecked. We found no sound measured energy of a peroxide of In, Ga or Zn. In crystals, the enthalpies of making Li₂O₂, SrO₂ and BaO₂ from their metals' oxides and O₂ were compared with measured ones, at 298 K and with r²SCAN's harmonic modes. HSE06's were too high by 0.29 eV for each added O (a root mean square; 49% of their size), which misses our bar of 0.2 eV, DD-PBE0's by 49%, HISS's by 41% and r²SCAN's by 27%. HSE06's changes between metals were off by 17% of the measured changes, within our bar of 50%. HSE06's gap of amorphous InGaZnO₄ is 21% under measured ones, and DD-PBE0's and HISS's are 8 to 9% over."], "members": [{"member": "In:Ga:Zn = 1:0:0, cooled at 30 K/ps", "note": "Over 6 of 7 sites, with a standard error of about 0.12. Hops were searched at 7 sites, which lets a form settle lower.", "r²SCAN": -0.15, "HSE06": -0.25, "DD-PBE0": -0.53, "HISS": -0.71, "HSE06, relaxed": -0.29}, {"member": "In:Ga:Zn = 3:1:0, cooled at 10 K/ps", "note": "Over 8 of 8 sites, with a standard error of about 0.08. Hops were searched at 8 sites, which lets a form settle lower.", "r²SCAN": -0.21, "HSE06": -0.4, "DD-PBE0": -0.72, "HISS": -0.9}, {"member": "In:Ga:Zn = 2:1:0, cooled at 10 K/ps", "note": "Over 8 of 8 sites, with a standard error of about 0.13. Hops were searched at 8 sites, which lets a form settle lower.", "r²SCAN": -0.44, "HSE06": -0.61, "DD-PBE0": -0.95, "HISS": -1.07}, {"member": "In:Ga:Zn = 1:1:0, cooled at 10 K/ps", "note": "Over 7 of 8 sites, with a standard error of about 0.09. Hops were searched at 8 sites, which lets a form settle lower.", "r²SCAN": -0.37, "HSE06": -0.55, "DD-PBE0": -0.95, "HISS": -0.99, "HSE06, relaxed": -0.58}, {"member": "In:Ga:Zn = 1:2:0, cooled at 10 K/ps", "note": "Over 8 of 8 sites, with a standard error of about 0.07. Hops were searched at 8 sites, which lets a form settle lower.", "r²SCAN": -0.6, "HSE06": -0.8, "DD-PBE0": -1.23, "HISS": -1.21, "HSE06, relaxed": -0.83}, {"member": "In:Ga:Zn = 1:5:0, cooled at 10 K/ps", "note": "Over 8 of 8 sites, with a standard error of about 0.05. Hops were searched at 8 sites, which lets a form settle lower.", "r²SCAN": -0.67, "HSE06": -0.88, "DD-PBE0": -1.37, "HISS": -1.3, "HSE06, relaxed": -0.92}, {"member": "In:Ga:Zn = 0:1:0, cooled at 10 K/ps", "note": "Over 8 of 8 sites, with a standard error of about 0.09. Hops were searched at 8 sites, which lets a form settle lower.", "r²SCAN": -0.8, "HSE06": -1.02, "DD-PBE0": -1.55, "HISS": -1.46, "HSE06, relaxed": -1.05}], "agreement": {"margin": 0.19, "all methods": {"on_each_member's_sign": {"agree": 6, "disagree": 0, "too_close_to_tell": 1}, "on_each_pair's_order": {"agree": 14, "disagree": 0, "too_close_to_tell": 7}}, "HSE06 against r²SCAN": {"on_each_member's_sign": {"agree": 6, "disagree": 0, "too_close_to_tell": 1}, "on_each_pair's_order": {"agree": 15, "disagree": 0, "too_close_to_tell": 6}, "mean_difference": -0.181, "mean_absolute_difference_as_percent_of_the_mean_size": 39.2, "mean_absolute_difference_in_changes_between_members_as_percent_of_their_mean_size": 14.8}, "DD-PBE0 against r²SCAN": {"on_each_member's_sign": {"agree": 6, "disagree": 0, "too_close_to_tell": 1}, "on_each_pair's_order": {"agree": 15, "disagree": 0, "too_close_to_tell": 6}, "mean_difference": -0.58, "mean_absolute_difference_as_percent_of_the_mean_size": 125.3, "mean_absolute_difference_in_changes_between_members_as_percent_of_their_mean_size": 51.9}, "HISS against r²SCAN": {"on_each_member's_sign": {"agree": 6, "disagree": 0, "too_close_to_tell": 1}, "on_each_pair's_order": {"agree": 14, "disagree": 0, "too_close_to_tell": 7}, "mean_difference": -0.629, "mean_absolute_difference_as_percent_of_the_mean_size": 135.8, "mean_absolute_difference_in_changes_between_members_as_percent_of_their_mean_size": 16.1}, "HSE06, relaxed against r²SCAN": {"on_each_member's_sign": {"agree": 4, "disagree": 0, "too_close_to_tell": 1}, "on_each_pair's_order": {"agree": 8, "disagree": 0, "too_close_to_tell": 2}, "mean_difference": -0.216, "mean_absolute_difference_as_percent_of_the_mean_size": 41.7, "mean_absolute_difference_in_changes_between_members_as_percent_of_their_mean_size": 16.3}}}, {"quantity": "the mean over sites of the level (0/−1) from the conduction edge, in eV", "methods_and_checks": ["Plane-wave PAW DFT in our DFT code, in periodic amorphous cells of about 72 metal atoms that a learned potential quenched and r²SCAN relaxed. r²SCAN found the structures, and the hybrids are single points there. DD-PBE0 has 1/ε∞ of exact exchange, and HISS is a double range-separated hybrid. Each site is an O that was chosen beside its cell's widest void. \"HSE06, relaxed\" is no single point, but has each structure converged again in HSE06. At each charge DFT relaxed starting structures about the site. Where a first round of those gave a form of the wanted sort, with an even number of electrons, a learned potential proposed more. The lowest form of that sort was taken, which needn't be the lowest in the cell. Where hops were searched, it then settled, step by step, into any lower minimum that it reaches with its charge kept, either over less than 0.2 eV or, if that minimum is no hop away, by a way no higher than its lowest hop. The film wasn't annealed about it. The two added O stay bonded: as a molecule at 0, a superoxide at −1 and a peroxide at −2. Unlike other even forms, the molecule was relaxed with spin, as a triplet, and has to keep at least 1.4 of its spin of 2 on its own atoms. Two separate added O may lie lower, and so may the charge −4, as two oxide ions. The first starts lay within about 3.5 Å of the chosen O, and were followed wherever they relaxed to. No dispersion correction was added, which would lower a molecule's energy in the film. Its turning and rattling are treated as harmonic vibrations, which is crude in a wide void. A formation energy has the Fermi level at the same method's conduction edge, counts O from ½O₂ at rest, and has Kumagai and Oba's correction for a charge's images. A level (q/q′) is the Fermi level at which those charges' lowest forms tie. Unless they say otherwise, levels are counted from the same method's conduction edge in the perfect cell, with its atoms at rest, so a positive one is in the band. The valence edge is that cell's highest filled level, and a level under it means that the holes would rather be in the band. Two charges' forms may lie at different places, and what is calculated from both then includes the energy of that move. A site that has no such form, as one that traps nothing, has no value. Two sites that lead to one form count once. The methods share their sites, so they can agree on a difference that is only the sites' scatter. At 30 sites of ten such defects in three compositions, r²SCAN's search was repeated with up to twice the starts and other random shakes. Of their 55 forms, 51 kept their energy within 0.05 eV. The other four differed by 0.3 to 0.5 eV (20 to 35% of r²SCAN's mean gap), two each way, so a search can miss a lower form. In cells four times as large, relaxed again in r²SCAN at the lower cutoff and with no new search, 55 formation energies moved by 0.13 eV, and 39 levels by 0.12 (root mean squares; both about 9% of that gap). Those of charged added O, of two holes and of two trapped electrons moved by up to 0.5. At the same structures, 16 r²SCAN levels differed in VASP by 0.04 eV, and 47 formation energies by 0.08 (root mean squares; 3 and 6% of that gap). From each method's conduction edge, 27 two-electron levels of added O, and of N, F or Cl in an O's place, lay on average 0.60 eV higher in r²SCAN than in the RPA with G₀W₀'s edge, and 0.42 higher in HSE06 (20 and 14% of G₀W₀'s gap). DD-PBE0's and HISS's differed from the RPA's by 2 and 4% of it (root mean squares). No energy or level of this defect in an amorphous film was compared with a measurement, so those and their trends with composition are unchecked. We found no sound measured energy of a peroxide of In, Ga or Zn. In crystals, the enthalpies of making Li₂O₂, SrO₂ and BaO₂ from their metals' oxides and O₂ were compared with measured ones, at 298 K and with r²SCAN's harmonic modes. HSE06's were too high by 0.29 eV for each added O (a root mean square; 49% of their size), which misses our bar of 0.2 eV, DD-PBE0's by 49%, HISS's by 41% and r²SCAN's by 27%. HSE06's changes between metals were off by 17% of the measured changes, within our bar of 50%. HSE06's gap of amorphous InGaZnO₄ is 21% under measured ones, and DD-PBE0's and HISS's are 8 to 9% over."], "members": [{"member": "In:Ga:Zn = 1:0:0, cooled at 30 K/ps", "note": "Over 7 of 7 sites, with a standard error of about 0.18. Hops were searched at 7 sites, which lets a form settle lower.", "r²SCAN": -0.22, "HSE06": -0.36, "DD-PBE0": -0.64, "HISS": -0.86, "HSE06, relaxed": -0.39}, {"member": "In:Ga:Zn = 3:1:0, cooled at 10 K/ps", "note": "Over 7 of 8 sites, with a standard error of about 0.15. Hops were searched at 8 sites, which lets a form settle lower.", "r²SCAN": -0.34, "HSE06": -0.58, "DD-PBE0": -0.91, "HISS": -1.15, "HSE06, relaxed": -0.6}, {"member": "In:Ga:Zn = 2:1:0, cooled at 10 K/ps", "note": "Over 8 of 8 sites, with a standard error of about 0.17. Hops were searched at 8 sites, which lets a form settle lower.", "r²SCAN": -0.54, "HSE06": -0.8, "DD-PBE0": -1.15, "HISS": -1.35}, {"member": "In:Ga:Zn = 1:1:0, cooled at 10 K/ps", "note": "Over 8 of 8 sites, with a standard error of about 0.09. Hops were searched at 8 sites, which lets a form settle lower.", "r²SCAN": -0.45, "HSE06": -0.65, "DD-PBE0": -1.06, "HISS": -1.13, "HSE06, relaxed": -0.68}, {"member": "In:Ga:Zn = 1:2:0, cooled at 10 K/ps", "note": "Over 8 of 8 sites, with a standard error of about 0.12. Hops were searched at 8 sites, which lets a form settle lower.", "r²SCAN": -0.76, "HSE06": -0.96, "DD-PBE0": -1.39, "HISS": -1.37, "HSE06, relaxed": -0.99}, {"member": "In:Ga:Zn = 1:5:0, cooled at 10 K/ps", "note": "Over 8 of 8 sites, with a standard error of about 0.11. Hops were searched at 8 sites, which lets a form settle lower.", "r²SCAN": -0.83, "HSE06": -1.07, "DD-PBE0": -1.57, "HISS": -1.53, "HSE06, relaxed": -1.1}, {"member": "In:Ga:Zn = 0:1:0, cooled at 10 K/ps", "note": "Over 8 of 8 sites, with a standard error of about 0.15. Hops were searched at 8 sites, which lets a form settle lower.", "r²SCAN": -0.68, "HSE06": -0.89, "DD-PBE0": -1.42, "HISS": -1.33, "HSE06, relaxed": -0.92}], "agreement": {"margin": 0.26, "all methods": {"on_each_member's_sign": {"agree": 6, "disagree": 0, "too_close_to_tell": 1}, "on_each_pair's_order": {"agree": 6, "disagree": 0, "too_close_to_tell": 15}}, "HSE06 against r²SCAN": {"on_each_member's_sign": {"agree": 6, "disagree": 0, "too_close_to_tell": 1}, "on_each_pair's_order": {"agree": 10, "disagree": 0, "too_close_to_tell": 11}, "mean_difference": -0.213, "mean_absolute_difference_as_percent_of_the_mean_size": 39.0, "mean_absolute_difference_in_changes_between_members_as_percent_of_their_mean_size": 16.6}, "DD-PBE0 against r²SCAN": {"on_each_member's_sign": {"agree": 6, "disagree": 0, "too_close_to_tell": 1}, "on_each_pair's_order": {"agree": 10, "disagree": 0, "too_close_to_tell": 11}, "mean_difference": -0.617, "mean_absolute_difference_as_percent_of_the_mean_size": 113.1, "mean_absolute_difference_in_changes_between_members_as_percent_of_their_mean_size": 45.5}, "HISS against r²SCAN": {"on_each_member's_sign": {"agree": 6, "disagree": 0, "too_close_to_tell": 1}, "on_each_pair's_order": {"agree": 6, "disagree": 0, "too_close_to_tell": 15}, "mean_difference": -0.7, "mean_absolute_difference_as_percent_of_the_mean_size": 128.3, "mean_absolute_difference_in_changes_between_members_as_percent_of_their_mean_size": 34.1}, "HSE06, relaxed against r²SCAN": {"on_each_member's_sign": {"agree": 5, "disagree": 0, "too_close_to_tell": 1}, "on_each_pair's_order": {"agree": 8, "disagree": 0, "too_close_to_tell": 7}, "mean_difference": -0.233, "mean_absolute_difference_as_percent_of_the_mean_size": 42.7, "mean_absolute_difference_in_changes_between_members_as_percent_of_their_mean_size": 13.2}}}, {"quantity": "the mean over sites of the level (−1/−2) from the conduction edge, in eV", "methods_and_checks": ["Plane-wave PAW DFT in our DFT code, in periodic amorphous cells of about 72 metal atoms that a learned potential quenched and r²SCAN relaxed. r²SCAN found the structures, and the hybrids are single points there. DD-PBE0 has 1/ε∞ of exact exchange, and HISS is a double range-separated hybrid. Each site is an O that was chosen beside its cell's widest void. \"HSE06, relaxed\" is no single point, but has each structure converged again in HSE06. At each charge DFT relaxed starting structures about the site. Where a first round of those gave a form of the wanted sort, with an even number of electrons, a learned potential proposed more. The lowest form of that sort was taken, which needn't be the lowest in the cell. Where hops were searched, it then settled, step by step, into any lower minimum that it reaches with its charge kept, either over less than 0.2 eV or, if that minimum is no hop away, by a way no higher than its lowest hop. The film wasn't annealed about it. The two added O stay bonded: as a molecule at 0, a superoxide at −1 and a peroxide at −2. Unlike other even forms, the molecule was relaxed with spin, as a triplet, and has to keep at least 1.4 of its spin of 2 on its own atoms. Two separate added O may lie lower, and so may the charge −4, as two oxide ions. The first starts lay within about 3.5 Å of the chosen O, and were followed wherever they relaxed to. No dispersion correction was added, which would lower a molecule's energy in the film. Its turning and rattling are treated as harmonic vibrations, which is crude in a wide void. A formation energy has the Fermi level at the same method's conduction edge, counts O from ½O₂ at rest, and has Kumagai and Oba's correction for a charge's images. A level (q/q′) is the Fermi level at which those charges' lowest forms tie. Unless they say otherwise, levels are counted from the same method's conduction edge in the perfect cell, with its atoms at rest, so a positive one is in the band. The valence edge is that cell's highest filled level, and a level under it means that the holes would rather be in the band. Two charges' forms may lie at different places, and what is calculated from both then includes the energy of that move. A site that has no such form, as one that traps nothing, has no value. Two sites that lead to one form count once. The methods share their sites, so they can agree on a difference that is only the sites' scatter. At 30 sites of ten such defects in three compositions, r²SCAN's search was repeated with up to twice the starts and other random shakes. Of their 55 forms, 51 kept their energy within 0.05 eV. The other four differed by 0.3 to 0.5 eV (20 to 35% of r²SCAN's mean gap), two each way, so a search can miss a lower form. In cells four times as large, relaxed again in r²SCAN at the lower cutoff and with no new search, 55 formation energies moved by 0.13 eV, and 39 levels by 0.12 (root mean squares; both about 9% of that gap). Those of charged added O, of two holes and of two trapped electrons moved by up to 0.5. At the same structures, 16 r²SCAN levels differed in VASP by 0.04 eV, and 47 formation energies by 0.08 (root mean squares; 3 and 6% of that gap). From each method's conduction edge, 27 two-electron levels of added O, and of N, F or Cl in an O's place, lay on average 0.60 eV higher in r²SCAN than in the RPA with G₀W₀'s edge, and 0.42 higher in HSE06 (20 and 14% of G₀W₀'s gap). DD-PBE0's and HISS's differed from the RPA's by 2 and 4% of it (root mean squares). No energy or level of this defect in an amorphous film was compared with a measurement, so those and their trends with composition are unchecked. We found no sound measured energy of a peroxide of In, Ga or Zn. In crystals, the enthalpies of making Li₂O₂, SrO₂ and BaO₂ from their metals' oxides and O₂ were compared with measured ones, at 298 K and with r²SCAN's harmonic modes. HSE06's were too high by 0.29 eV for each added O (a root mean square; 49% of their size), which misses our bar of 0.2 eV, DD-PBE0's by 49%, HISS's by 41% and r²SCAN's by 27%. HSE06's changes between metals were off by 17% of the measured changes, within our bar of 50%. HSE06's gap of amorphous InGaZnO₄ is 21% under measured ones, and DD-PBE0's and HISS's are 8 to 9% over."], "members": [{"member": "In:Ga:Zn = 1:0:0, cooled at 30 K/ps", "note": "Over 6 of 7 sites, with a standard error of about 0.10. Hops were searched at 7 sites, which lets a form settle lower.", "r²SCAN": -0.06, "HSE06": -0.15, "DD-PBE0": -0.42, "HISS": -0.55, "HSE06, relaxed": -0.18}, {"member": "In:Ga:Zn = 3:1:0, cooled at 10 K/ps", "note": "Over 7 of 8 sites, with a standard error of about 0.08. Hops were searched at 8 sites, which lets a form settle lower.", "r²SCAN": -0.08, "HSE06": -0.23, "DD-PBE0": -0.55, "HISS": -0.69, "HSE06, relaxed": -0.26}, {"member": "In:Ga:Zn = 2:1:0, cooled at 10 K/ps", "note": "Over 8 of 8 sites, with a standard error of about 0.16. Hops were searched at 8 sites, which lets a form settle lower.", "r²SCAN": -0.33, "HSE06": -0.41, "DD-PBE0": -0.74, "HISS": -0.8}, {"member": "In:Ga:Zn = 1:1:0, cooled at 10 K/ps", "note": "Over 7 of 8 sites, with a standard error of about 0.16. Hops were searched at 8 sites, which lets a form settle lower.", "r²SCAN": -0.27, "HSE06": -0.43, "DD-PBE0": -0.83, "HISS": -0.83, "HSE06, relaxed": -0.47}, {"member": "In:Ga:Zn = 1:2:0, cooled at 10 K/ps", "note": "Over 8 of 8 sites, with a standard error of about 0.07. Hops were searched at 8 sites, which lets a form settle lower.", "r²SCAN": -0.44, "HSE06": -0.63, "DD-PBE0": -1.07, "HISS": -1.06, "HSE06, relaxed": -0.67}, {"member": "In:Ga:Zn = 1:5:0, cooled at 10 K/ps", "note": "Over 8 of 8 sites, with a standard error of about 0.04. Hops were searched at 8 sites, which lets a form settle lower.", "r²SCAN": -0.52, "HSE06": -0.7, "DD-PBE0": -1.18, "HISS": -1.08, "HSE06, relaxed": -0.74}, {"member": "In:Ga:Zn = 0:1:0, cooled at 10 K/ps", "note": "Over 8 of 8 sites, with a standard error of about 0.14. Hops were searched at 8 sites, which lets a form settle lower.", "r²SCAN": -0.92, "HSE06": -1.15, "DD-PBE0": -1.69, "HISS": -1.58, "HSE06, relaxed": -1.17}], "agreement": {"margin": 0.23, "all methods": {"on_each_member's_sign": {"agree": 5, "disagree": 0, "too_close_to_tell": 2}, "on_each_pair's_order": {"agree": 12, "disagree": 0, "too_close_to_tell": 9}}, "HSE06 against r²SCAN": {"on_each_member's_sign": {"agree": 5, "disagree": 0, "too_close_to_tell": 2}, "on_each_pair's_order": {"agree": 12, "disagree": 0, "too_close_to_tell": 9}, "mean_difference": -0.154, "mean_absolute_difference_as_percent_of_the_mean_size": 41.2, "mean_absolute_difference_in_changes_between_members_as_percent_of_their_mean_size": 18.7}, "DD-PBE0 against r²SCAN": {"on_each_member's_sign": {"agree": 5, "disagree": 0, "too_close_to_tell": 2}, "on_each_pair's_order": {"agree": 12, "disagree": 0, "too_close_to_tell": 9}, "mean_difference": -0.551, "mean_absolute_difference_as_percent_of_the_mean_size": 147.3, "mean_absolute_difference_in_changes_between_members_as_percent_of_their_mean_size": 52.1}, "HISS against r²SCAN": {"on_each_member's_sign": {"agree": 5, "disagree": 0, "too_close_to_tell": 2}, "on_each_pair's_order": {"agree": 12, "disagree": 0, "too_close_to_tell": 9}, "mean_difference": -0.567, "mean_absolute_difference_as_percent_of_the_mean_size": 151.5, "mean_absolute_difference_in_changes_between_members_as_percent_of_their_mean_size": 24.2}, "HSE06, relaxed against r²SCAN": {"on_each_member's_sign": {"agree": 4, "disagree": 0, "too_close_to_tell": 2}, "on_each_pair's_order": {"agree": 10, "disagree": 0, "too_close_to_tell": 5}, "mean_difference": -0.2, "mean_absolute_difference_as_percent_of_the_mean_size": 52.4, "mean_absolute_difference_in_changes_between_members_as_percent_of_their_mean_size": 14.2}}}, {"quantity": "the mean over sites of the correlation energy U, which is the second electron's level less the first's, in eV", "methods_and_checks": ["Plane-wave PAW DFT in our DFT code, in periodic amorphous cells of about 72 metal atoms that a learned potential quenched and r²SCAN relaxed. r²SCAN found the structures, and the hybrids are single points there. DD-PBE0 has 1/ε∞ of exact exchange, and HISS is a double range-separated hybrid. Each site is an O that was chosen beside its cell's widest void. \"HSE06, relaxed\" is no single point, but has each structure converged again in HSE06. At each charge DFT relaxed starting structures about the site. Where a first round of those gave a form of the wanted sort, with an even number of electrons, a learned potential proposed more. The lowest form of that sort was taken, which needn't be the lowest in the cell. Where hops were searched, it then settled, step by step, into any lower minimum that it reaches with its charge kept, either over less than 0.2 eV or, if that minimum is no hop away, by a way no higher than its lowest hop. The film wasn't annealed about it. The two added O stay bonded: as a molecule at 0, a superoxide at −1 and a peroxide at −2. Unlike other even forms, the molecule was relaxed with spin, as a triplet, and has to keep at least 1.4 of its spin of 2 on its own atoms. Two separate added O may lie lower, and so may the charge −4, as two oxide ions. The first starts lay within about 3.5 Å of the chosen O, and were followed wherever they relaxed to. No dispersion correction was added, which would lower a molecule's energy in the film. Its turning and rattling are treated as harmonic vibrations, which is crude in a wide void. A formation energy has the Fermi level at the same method's conduction edge, counts O from ½O₂ at rest, and has Kumagai and Oba's correction for a charge's images. A level (q/q′) is the Fermi level at which those charges' lowest forms tie. Unless they say otherwise, levels are counted from the same method's conduction edge in the perfect cell, with its atoms at rest, so a positive one is in the band. The valence edge is that cell's highest filled level, and a level under it means that the holes would rather be in the band. Two charges' forms may lie at different places, and what is calculated from both then includes the energy of that move. A site that has no such form, as one that traps nothing, has no value. Two sites that lead to one form count once. The methods share their sites, so they can agree on a difference that is only the sites' scatter. At 30 sites of ten such defects in three compositions, r²SCAN's search was repeated with up to twice the starts and other random shakes. Of their 55 forms, 51 kept their energy within 0.05 eV. The other four differed by 0.3 to 0.5 eV (20 to 35% of r²SCAN's mean gap), two each way, so a search can miss a lower form. In cells four times as large, relaxed again in r²SCAN at the lower cutoff and with no new search, 55 formation energies moved by 0.13 eV, and 39 levels by 0.12 (root mean squares; both about 9% of that gap). Those of charged added O, of two holes and of two trapped electrons moved by up to 0.5. At the same structures, 16 r²SCAN levels differed in VASP by 0.04 eV, and 47 formation energies by 0.08 (root mean squares; 3 and 6% of that gap). From each method's conduction edge, 27 two-electron levels of added O, and of N, F or Cl in an O's place, lay on average 0.60 eV higher in r²SCAN than in the RPA with G₀W₀'s edge, and 0.42 higher in HSE06 (20 and 14% of G₀W₀'s gap). DD-PBE0's and HISS's differed from the RPA's by 2 and 4% of it (root mean squares). No energy or level of this defect in an amorphous film was compared with a measurement, so those and their trends with composition are unchecked. We found no sound measured energy of a peroxide of In, Ga or Zn. In crystals, the enthalpies of making Li₂O₂, SrO₂ and BaO₂ from their metals' oxides and O₂ were compared with measured ones, at 298 K and with r²SCAN's harmonic modes. HSE06's were too high by 0.29 eV for each added O (a root mean square; 49% of their size), which misses our bar of 0.2 eV, DD-PBE0's by 49%, HISS's by 41% and r²SCAN's by 27%. HSE06's changes between metals were off by 17% of the measured changes, within our bar of 50%. HSE06's gap of amorphous InGaZnO₄ is 21% under measured ones, and DD-PBE0's and HISS's are 8 to 9% over."], "members": [{"member": "In:Ga:Zn = 1:0:0, cooled at 30 K/ps", "note": "Over 6 of 7 sites, with a standard error of about 0.24. Hops were searched at 7 sites, which lets a form settle lower.", "r²SCAN": 0.17, "HSE06": 0.21, "DD-PBE0": 0.22, "HISS": 0.31, "HSE06, relaxed": 0.21}, {"member": "In:Ga:Zn = 3:1:0, cooled at 10 K/ps", "note": "Over 8 of 8 sites, with a standard error of about 0.14. Hops were searched at 8 sites, which lets a form settle lower.", "r²SCAN": 0.21, "HSE06": 0.32, "DD-PBE0": 0.33, "HISS": 0.44}, {"member": "In:Ga:Zn = 2:1:0, cooled at 10 K/ps", "note": "Over 8 of 8 sites, with a standard error of about 0.19. Hops were searched at 8 sites, which lets a form settle lower.", "r²SCAN": 0.21, "HSE06": 0.4, "DD-PBE0": 0.41, "HISS": 0.54}, {"member": "In:Ga:Zn = 1:1:0, cooled at 10 K/ps", "note": "Over 7 of 8 sites, with a standard error of about 0.20. Hops were searched at 8 sites, which lets a form settle lower.", "r²SCAN": 0.2, "HSE06": 0.24, "DD-PBE0": 0.25, "HISS": 0.31, "HSE06, relaxed": 0.22}, {"member": "In:Ga:Zn = 1:2:0, cooled at 10 K/ps", "note": "Over 8 of 8 sites, with a standard error of about 0.12. Hops were searched at 8 sites, which lets a form settle lower.", "r²SCAN": 0.31, "HSE06": 0.33, "DD-PBE0": 0.32, "HISS": 0.31, "HSE06, relaxed": 0.32}, {"member": "In:Ga:Zn = 1:5:0, cooled at 10 K/ps", "note": "Over 8 of 8 sites, with a standard error of about 0.13. Hops were searched at 8 sites, which lets a form settle lower.", "r²SCAN": 0.31, "HSE06": 0.37, "DD-PBE0": 0.39, "HISS": 0.45, "HSE06, relaxed": 0.36}, {"member": "In:Ga:Zn = 0:1:0, cooled at 10 K/ps", "note": "Over 8 of 8 sites, with a standard error of about 0.22. Hops were searched at 8 sites, which lets a form settle lower.", "r²SCAN": -0.25, "HSE06": -0.26, "DD-PBE0": -0.26, "HISS": -0.25, "HSE06, relaxed": -0.25}], "agreement": {"margin": 0.34, "all methods": {"on_each_member's_sign": {"agree": 0, "disagree": 0, "too_close_to_tell": 7}, "on_each_pair's_order": {"agree": 6, "disagree": 0, "too_close_to_tell": 15}}, "HSE06 against r²SCAN": {"on_each_member's_sign": {"agree": 0, "disagree": 0, "too_close_to_tell": 7}, "on_each_pair's_order": {"agree": 6, "disagree": 0, "too_close_to_tell": 15}, "mean_difference": 0.0643, "mean_absolute_difference_as_percent_of_the_mean_size": null, "mean_absolute_difference_in_changes_between_members_as_percent_of_their_mean_size": null}, "DD-PBE0 against r²SCAN": {"on_each_member's_sign": {"agree": 0, "disagree": 0, "too_close_to_tell": 7}, "on_each_pair's_order": {"agree": 6, "disagree": 0, "too_close_to_tell": 15}, "mean_difference": 0.0714, "mean_absolute_difference_as_percent_of_the_mean_size": null, "mean_absolute_difference_in_changes_between_members_as_percent_of_their_mean_size": null}, "HISS against r²SCAN": {"on_each_member's_sign": {"agree": 0, "disagree": 0, "too_close_to_tell": 7}, "on_each_pair's_order": {"agree": 6, "disagree": 0, "too_close_to_tell": 15}, "mean_difference": 0.136, "mean_absolute_difference_as_percent_of_the_mean_size": null, "mean_absolute_difference_in_changes_between_members_as_percent_of_their_mean_size": null}, "HSE06, relaxed against r²SCAN": {"on_each_member's_sign": {"agree": 0, "disagree": 0, "too_close_to_tell": 5}, "on_each_pair's_order": {"agree": 4, "disagree": 0, "too_close_to_tell": 6}, "mean_difference": 0.024, "mean_absolute_difference_as_percent_of_the_mean_size": null, "mean_absolute_difference_in_changes_between_members_as_percent_of_their_mean_size": null}}}, {"quantity": "the mean over sites of the formation energy at charge 0, in eV", "methods_and_checks": ["Plane-wave PAW DFT in our DFT code, in periodic amorphous cells of about 72 metal atoms that a learned potential quenched and r²SCAN relaxed. r²SCAN found the structures, and the hybrids are single points there. DD-PBE0 has 1/ε∞ of exact exchange, and HISS is a double range-separated hybrid. Each site is an O that was chosen beside its cell's widest void. \"HSE06, relaxed\" is no single point, but has each structure converged again in HSE06. At each charge DFT relaxed starting structures about the site. Where a first round of those gave a form of the wanted sort, with an even number of electrons, a learned potential proposed more. The lowest form of that sort was taken, which needn't be the lowest in the cell. Where hops were searched, it then settled, step by step, into any lower minimum that it reaches with its charge kept, either over less than 0.2 eV or, if that minimum is no hop away, by a way no higher than its lowest hop. The film wasn't annealed about it. The two added O stay bonded: as a molecule at 0, a superoxide at −1 and a peroxide at −2. Unlike other even forms, the molecule was relaxed with spin, as a triplet, and has to keep at least 1.4 of its spin of 2 on its own atoms. Two separate added O may lie lower, and so may the charge −4, as two oxide ions. The first starts lay within about 3.5 Å of the chosen O, and were followed wherever they relaxed to. No dispersion correction was added, which would lower a molecule's energy in the film. Its turning and rattling are treated as harmonic vibrations, which is crude in a wide void. A formation energy has the Fermi level at the same method's conduction edge, counts O from ½O₂ at rest, and has Kumagai and Oba's correction for a charge's images. A level (q/q′) is the Fermi level at which those charges' lowest forms tie. Unless they say otherwise, levels are counted from the same method's conduction edge in the perfect cell, with its atoms at rest, so a positive one is in the band. The valence edge is that cell's highest filled level, and a level under it means that the holes would rather be in the band. Two charges' forms may lie at different places, and what is calculated from both then includes the energy of that move. A site that has no such form, as one that traps nothing, has no value. Two sites that lead to one form count once. The methods share their sites, so they can agree on a difference that is only the sites' scatter. At 30 sites of ten such defects in three compositions, r²SCAN's search was repeated with up to twice the starts and other random shakes. Of their 55 forms, 51 kept their energy within 0.05 eV. The other four differed by 0.3 to 0.5 eV (20 to 35% of r²SCAN's mean gap), two each way, so a search can miss a lower form. In cells four times as large, relaxed again in r²SCAN at the lower cutoff and with no new search, 55 formation energies moved by 0.13 eV, and 39 levels by 0.12 (root mean squares; both about 9% of that gap). Those of charged added O, of two holes and of two trapped electrons moved by up to 0.5. At the same structures, 16 r²SCAN levels differed in VASP by 0.04 eV, and 47 formation energies by 0.08 (root mean squares; 3 and 6% of that gap). From each method's conduction edge, 27 two-electron levels of added O, and of N, F or Cl in an O's place, lay on average 0.60 eV higher in r²SCAN than in the RPA with G₀W₀'s edge, and 0.42 higher in HSE06 (20 and 14% of G₀W₀'s gap). DD-PBE0's and HISS's differed from the RPA's by 2 and 4% of it (root mean squares). No energy or level of this defect in an amorphous film was compared with a measurement, so those and their trends with composition are unchecked. We found no sound measured energy of a peroxide of In, Ga or Zn. In crystals, the enthalpies of making Li₂O₂, SrO₂ and BaO₂ from their metals' oxides and O₂ were compared with measured ones, at 298 K and with r²SCAN's harmonic modes. HSE06's were too high by 0.29 eV for each added O (a root mean square; 49% of their size), which misses our bar of 0.2 eV, DD-PBE0's by 49%, HISS's by 41% and r²SCAN's by 27%. HSE06's changes between metals were off by 17% of the measured changes, within our bar of 50%. HSE06's gap of amorphous InGaZnO₄ is 21% under measured ones, and DD-PBE0's and HISS's are 8 to 9% over."], "members": [{"member": "In:Ga:Zn = 1:0:0, cooled at 30 K/ps", "note": "Over 7 of 7 sites, with a standard error of about 0.08. Hops were searched at 7 sites, which lets a form settle lower.", "r²SCAN": 0.8, "HSE06": 1.22, "DD-PBE0": 1.21, "HISS": 1.09, "HSE06, relaxed": 1.2}, {"member": "In:Ga:Zn = 3:1:0, cooled at 10 K/ps", "note": "Over 7 of 8 sites, with a standard error of about 0.09. Hops were searched at 8 sites, which lets a form settle lower.", "r²SCAN": 1.02, "HSE06": 1.51, "DD-PBE0": 1.49, "HISS": 1.43, "HSE06, relaxed": 1.47}, {"member": "In:Ga:Zn = 2:1:0, cooled at 10 K/ps", "note": "Over 7 of 8 sites, with a standard error of about 0.23. Hops were searched at 8 sites, which lets a form settle lower.", "r²SCAN": 1.14, "HSE06": 1.59, "DD-PBE0": 1.57, "HISS": 1.43, "HSE06, relaxed": 1.58}, {"member": "In:Ga:Zn = 1:1:0, cooled at 10 K/ps", "note": "Over 8 of 8 sites, with a standard error of about 0.15. Hops were searched at 8 sites, which lets a form settle lower.", "r²SCAN": 0.75, "HSE06": 1.2, "DD-PBE0": 1.18, "HISS": 1.13, "HSE06, relaxed": 1.18}, {"member": "In:Ga:Zn = 1:2:0, cooled at 10 K/ps", "note": "Over 8 of 8 sites, with a standard error of about 0.12. Hops were searched at 8 sites, which lets a form settle lower.", "r²SCAN": 1.07, "HSE06": 1.53, "DD-PBE0": 1.49, "HISS": 1.41, "HSE06, relaxed": 1.51}, {"member": "In:Ga:Zn = 1:5:0, cooled at 10 K/ps", "note": "Over 8 of 8 sites, with a standard error of about 0.10. Hops were searched at 8 sites, which lets a form settle lower.", "r²SCAN": 0.64, "HSE06": 1.07, "DD-PBE0": 1.05, "HISS": 1.0, "HSE06, relaxed": 1.06}, {"member": "In:Ga:Zn = 0:1:0, cooled at 10 K/ps", "note": "Over 8 of 8 sites, with a standard error of about 0.18. Hops were searched at 8 sites, which lets a form settle lower.", "r²SCAN": 0.53, "HSE06": 0.9, "DD-PBE0": 0.86, "HISS": 0.81, "HSE06, relaxed": 0.89}], "agreement": {"margin": 0.33, "all methods": {"on_each_member's_sign": {"agree": 7, "disagree": 0}, "on_each_pair's_order": {"agree": 7, "disagree": 0, "too_close_to_tell": 14}}, "HSE06 against r²SCAN": {"on_each_member's_sign": {"agree": 7, "disagree": 0}, "on_each_pair's_order": {"agree": 8, "disagree": 0, "too_close_to_tell": 13}, "mean_difference": 0.439, "mean_absolute_difference_as_percent_of_the_mean_size": 51.6, "mean_absolute_difference_in_changes_between_members_as_percent_of_their_mean_size": null}, "DD-PBE0 against r²SCAN": {"on_each_member's_sign": {"agree": 7, "disagree": 0}, "on_each_pair's_order": {"agree": 8, "disagree": 0, "too_close_to_tell": 13}, "mean_difference": 0.414, "mean_absolute_difference_as_percent_of_the_mean_size": 48.7, "mean_absolute_difference_in_changes_between_members_as_percent_of_their_mean_size": null}, "HISS against r²SCAN": {"on_each_member's_sign": {"agree": 7, "disagree": 0}, "on_each_pair's_order": {"agree": 7, "disagree": 0, "too_close_to_tell": 14}, "mean_difference": 0.336, "mean_absolute_difference_as_percent_of_the_mean_size": 39.5, "mean_absolute_difference_in_changes_between_members_as_percent_of_their_mean_size": null}, "HSE06, relaxed against r²SCAN": {"on_each_member's_sign": {"agree": 7, "disagree": 0}, "on_each_pair's_order": {"agree": 8, "disagree": 0, "too_close_to_tell": 13}, "mean_difference": 0.42, "mean_absolute_difference_as_percent_of_the_mean_size": 49.4, "mean_absolute_difference_in_changes_between_members_as_percent_of_their_mean_size": null}}}, {"quantity": "the mean over sites of the formation energy at charge −1, in eV", "methods_and_checks": ["Plane-wave PAW DFT in our DFT code, in periodic amorphous cells of about 72 metal atoms that a learned potential quenched and r²SCAN relaxed. r²SCAN found the structures, and the hybrids are single points there. DD-PBE0 has 1/ε∞ of exact exchange, and HISS is a double range-separated hybrid. Each site is an O that was chosen beside its cell's widest void. \"HSE06, relaxed\" is no single point, but has each structure converged again in HSE06. At each charge DFT relaxed starting structures about the site. Where a first round of those gave a form of the wanted sort, with an even number of electrons, a learned potential proposed more. The lowest form of that sort was taken, which needn't be the lowest in the cell. Where hops were searched, it then settled, step by step, into any lower minimum that it reaches with its charge kept, either over less than 0.2 eV or, if that minimum is no hop away, by a way no higher than its lowest hop. The film wasn't annealed about it. The two added O stay bonded: as a molecule at 0, a superoxide at −1 and a peroxide at −2. Unlike other even forms, the molecule was relaxed with spin, as a triplet, and has to keep at least 1.4 of its spin of 2 on its own atoms. Two separate added O may lie lower, and so may the charge −4, as two oxide ions. The first starts lay within about 3.5 Å of the chosen O, and were followed wherever they relaxed to. No dispersion correction was added, which would lower a molecule's energy in the film. Its turning and rattling are treated as harmonic vibrations, which is crude in a wide void. A formation energy has the Fermi level at the same method's conduction edge, counts O from ½O₂ at rest, and has Kumagai and Oba's correction for a charge's images. A level (q/q′) is the Fermi level at which those charges' lowest forms tie. Unless they say otherwise, levels are counted from the same method's conduction edge in the perfect cell, with its atoms at rest, so a positive one is in the band. The valence edge is that cell's highest filled level, and a level under it means that the holes would rather be in the band. Two charges' forms may lie at different places, and what is calculated from both then includes the energy of that move. A site that has no such form, as one that traps nothing, has no value. Two sites that lead to one form count once. The methods share their sites, so they can agree on a difference that is only the sites' scatter. At 30 sites of ten such defects in three compositions, r²SCAN's search was repeated with up to twice the starts and other random shakes. Of their 55 forms, 51 kept their energy within 0.05 eV. The other four differed by 0.3 to 0.5 eV (20 to 35% of r²SCAN's mean gap), two each way, so a search can miss a lower form. In cells four times as large, relaxed again in r²SCAN at the lower cutoff and with no new search, 55 formation energies moved by 0.13 eV, and 39 levels by 0.12 (root mean squares; both about 9% of that gap). Those of charged added O, of two holes and of two trapped electrons moved by up to 0.5. At the same structures, 16 r²SCAN levels differed in VASP by 0.04 eV, and 47 formation energies by 0.08 (root mean squares; 3 and 6% of that gap). From each method's conduction edge, 27 two-electron levels of added O, and of N, F or Cl in an O's place, lay on average 0.60 eV higher in r²SCAN than in the RPA with G₀W₀'s edge, and 0.42 higher in HSE06 (20 and 14% of G₀W₀'s gap). DD-PBE0's and HISS's differed from the RPA's by 2 and 4% of it (root mean squares). No energy or level of this defect in an amorphous film was compared with a measurement, so those and their trends with composition are unchecked. We found no sound measured energy of a peroxide of In, Ga or Zn. In crystals, the enthalpies of making Li₂O₂, SrO₂ and BaO₂ from their metals' oxides and O₂ were compared with measured ones, at 298 K and with r²SCAN's harmonic modes. HSE06's were too high by 0.29 eV for each added O (a root mean square; 49% of their size), which misses our bar of 0.2 eV, DD-PBE0's by 49%, HISS's by 41% and r²SCAN's by 27%. HSE06's changes between metals were off by 17% of the measured changes, within our bar of 50%. HSE06's gap of amorphous InGaZnO₄ is 21% under measured ones, and DD-PBE0's and HISS's are 8 to 9% over."], "members": [{"member": "In:Ga:Zn = 1:0:0, cooled at 30 K/ps", "note": "Over 7 of 7 sites, with a standard error of about 0.16. Hops were searched at 7 sites, which lets a form settle lower.", "r²SCAN": 0.58, "HSE06": 0.86, "DD-PBE0": 0.57, "HISS": 0.23, "HSE06, relaxed": 0.81}, {"member": "In:Ga:Zn = 3:1:0, cooled at 10 K/ps", "note": "Over 8 of 8 sites, with a standard error of about 0.11. Hops were searched at 8 sites, which lets a form settle lower.", "r²SCAN": 0.69, "HSE06": 0.94, "DD-PBE0": 0.59, "HISS": 0.31, "HSE06, relaxed": 0.89}, {"member": "In:Ga:Zn = 2:1:0, cooled at 10 K/ps", "note": "Over 7 of 8 sites, with a standard error of about 0.18. Hops were searched at 8 sites, which lets a form settle lower.", "r²SCAN": 0.53, "HSE06": 0.72, "DD-PBE0": 0.35, "HISS": 0.02, "HSE06, relaxed": 0.69}, {"member": "In:Ga:Zn = 1:1:0, cooled at 10 K/ps", "note": "Over 8 of 8 sites, with a standard error of about 0.12. Hops were searched at 8 sites, which lets a form settle lower.", "r²SCAN": 0.3, "HSE06": 0.55, "DD-PBE0": 0.12, "HISS": 0.0, "HSE06, relaxed": 0.5}, {"member": "In:Ga:Zn = 1:2:0, cooled at 10 K/ps", "note": "Over 8 of 8 sites, with a standard error of about 0.08. Hops were searched at 8 sites, which lets a form settle lower.", "r²SCAN": 0.31, "HSE06": 0.56, "DD-PBE0": 0.1, "HISS": 0.04, "HSE06, relaxed": 0.52}, {"member": "In:Ga:Zn = 1:5:0, cooled at 10 K/ps", "note": "Over 8 of 8 sites, with a standard error of about 0.11. Hops were searched at 8 sites, which lets a form settle lower.", "r²SCAN": -0.19, "HSE06": 0.0, "DD-PBE0": -0.52, "HISS": -0.53, "HSE06, relaxed": -0.03}, {"member": "In:Ga:Zn = 0:1:0, cooled at 10 K/ps", "note": "Over 8 of 8 sites, with a standard error of about 0.19. Hops were searched at 8 sites, which lets a form settle lower.", "r²SCAN": -0.14, "HSE06": 0.0, "DD-PBE0": -0.56, "HISS": -0.52, "HSE06, relaxed": -0.03}], "agreement": {"margin": 0.28, "all methods": {"on_each_member's_sign": {"agree": 1, "disagree": 0, "too_close_to_tell": 6}, "on_each_pair's_order": {"agree": 11, "disagree": 0, "too_close_to_tell": 10}}, "HSE06 against r²SCAN": {"on_each_member's_sign": {"agree": 5, "disagree": 0, "too_close_to_tell": 2}, "on_each_pair's_order": {"agree": 12, "disagree": 0, "too_close_to_tell": 9}, "mean_difference": 0.221, "mean_absolute_difference_as_percent_of_the_mean_size": 56.6, "mean_absolute_difference_in_changes_between_members_as_percent_of_their_mean_size": 13.9}, "DD-PBE0 against r²SCAN": {"on_each_member's_sign": {"agree": 3, "disagree": 0, "too_close_to_tell": 4}, "on_each_pair's_order": {"agree": 12, "disagree": 0, "too_close_to_tell": 9}, "mean_difference": -0.204, "mean_absolute_difference_as_percent_of_the_mean_size": 52.2, "mean_absolute_difference_in_changes_between_members_as_percent_of_their_mean_size": 39.9}, "HISS against r²SCAN": {"on_each_member's_sign": {"agree": 1, "disagree": 0, "too_close_to_tell": 6}, "on_each_pair's_order": {"agree": 11, "disagree": 0, "too_close_to_tell": 10}, "mean_difference": -0.361, "mean_absolute_difference_as_percent_of_the_mean_size": 92.3, "mean_absolute_difference_in_changes_between_members_as_percent_of_their_mean_size": 21.3}, "HSE06, relaxed against r²SCAN": {"on_each_member's_sign": {"agree": 5, "disagree": 0, "too_close_to_tell": 2}, "on_each_pair's_order": {"agree": 12, "disagree": 0, "too_close_to_tell": 9}, "mean_difference": 0.181, "mean_absolute_difference_as_percent_of_the_mean_size": 46.4, "mean_absolute_difference_in_changes_between_members_as_percent_of_their_mean_size": 11.6}}}, {"quantity": "the mean over sites of the formation energy at charge −2, in eV", "methods_and_checks": ["Plane-wave PAW DFT in our DFT code, in periodic amorphous cells of about 72 metal atoms that a learned potential quenched and r²SCAN relaxed. r²SCAN found the structures, and the hybrids are single points there. DD-PBE0 has 1/ε∞ of exact exchange, and HISS is a double range-separated hybrid. Each site is an O that was chosen beside its cell's widest void. \"HSE06, relaxed\" is no single point, but has each structure converged again in HSE06. At each charge DFT relaxed starting structures about the site. Where a first round of those gave a form of the wanted sort, with an even number of electrons, a learned potential proposed more. The lowest form of that sort was taken, which needn't be the lowest in the cell. Where hops were searched, it then settled, step by step, into any lower minimum that it reaches with its charge kept, either over less than 0.2 eV or, if that minimum is no hop away, by a way no higher than its lowest hop. The film wasn't annealed about it. The two added O stay bonded: as a molecule at 0, a superoxide at −1 and a peroxide at −2. Unlike other even forms, the molecule was relaxed with spin, as a triplet, and has to keep at least 1.4 of its spin of 2 on its own atoms. Two separate added O may lie lower, and so may the charge −4, as two oxide ions. The first starts lay within about 3.5 Å of the chosen O, and were followed wherever they relaxed to. No dispersion correction was added, which would lower a molecule's energy in the film. Its turning and rattling are treated as harmonic vibrations, which is crude in a wide void. A formation energy has the Fermi level at the same method's conduction edge, counts O from ½O₂ at rest, and has Kumagai and Oba's correction for a charge's images. A level (q/q′) is the Fermi level at which those charges' lowest forms tie. Unless they say otherwise, levels are counted from the same method's conduction edge in the perfect cell, with its atoms at rest, so a positive one is in the band. The valence edge is that cell's highest filled level, and a level under it means that the holes would rather be in the band. Two charges' forms may lie at different places, and what is calculated from both then includes the energy of that move. A site that has no such form, as one that traps nothing, has no value. Two sites that lead to one form count once. The methods share their sites, so they can agree on a difference that is only the sites' scatter. At 30 sites of ten such defects in three compositions, r²SCAN's search was repeated with up to twice the starts and other random shakes. Of their 55 forms, 51 kept their energy within 0.05 eV. The other four differed by 0.3 to 0.5 eV (20 to 35% of r²SCAN's mean gap), two each way, so a search can miss a lower form. In cells four times as large, relaxed again in r²SCAN at the lower cutoff and with no new search, 55 formation energies moved by 0.13 eV, and 39 levels by 0.12 (root mean squares; both about 9% of that gap). Those of charged added O, of two holes and of two trapped electrons moved by up to 0.5. At the same structures, 16 r²SCAN levels differed in VASP by 0.04 eV, and 47 formation energies by 0.08 (root mean squares; 3 and 6% of that gap). From each method's conduction edge, 27 two-electron levels of added O, and of N, F or Cl in an O's place, lay on average 0.60 eV higher in r²SCAN than in the RPA with G₀W₀'s edge, and 0.42 higher in HSE06 (20 and 14% of G₀W₀'s gap). DD-PBE0's and HISS's differed from the RPA's by 2 and 4% of it (root mean squares). No energy or level of this defect in an amorphous film was compared with a measurement, so those and their trends with composition are unchecked. We found no sound measured energy of a peroxide of In, Ga or Zn. In crystals, the enthalpies of making Li₂O₂, SrO₂ and BaO₂ from their metals' oxides and O₂ were compared with measured ones, at 298 K and with r²SCAN's harmonic modes. HSE06's were too high by 0.29 eV for each added O (a root mean square; 49% of their size), which misses our bar of 0.2 eV, DD-PBE0's by 49%, HISS's by 41% and r²SCAN's by 27%. HSE06's changes between metals were off by 17% of the measured changes, within our bar of 50%. HSE06's gap of amorphous InGaZnO₄ is 21% under measured ones, and DD-PBE0's and HISS's are 8 to 9% over."], "members": [{"member": "In:Ga:Zn = 1:0:0, cooled at 30 K/ps", "note": "Over 6 of 7 sites, with a standard error of about 0.19. Hops were searched at 7 sites, which lets a form settle lower.", "r²SCAN": 0.56, "HSE06": 0.76, "DD-PBE0": 0.2, "HISS": -0.29, "HSE06, relaxed": 0.67}, {"member": "In:Ga:Zn = 3:1:0, cooled at 10 K/ps", "note": "Over 7 of 8 sites, with a standard error of about 0.09. Hops were searched at 8 sites, which lets a form settle lower.", "r²SCAN": 0.68, "HSE06": 0.8, "DD-PBE0": 0.13, "HISS": -0.26, "HSE06, relaxed": 0.71}, {"member": "In:Ga:Zn = 2:1:0, cooled at 10 K/ps", "note": "Over 7 of 8 sites, with a standard error of about 0.25. Hops were searched at 8 sites, which lets a form settle lower.", "r²SCAN": 0.23, "HSE06": 0.34, "DD-PBE0": -0.36, "HISS": -0.75, "HSE06, relaxed": 0.28}, {"member": "In:Ga:Zn = 1:1:0, cooled at 10 K/ps", "note": "Over 7 of 8 sites, with a standard error of about 0.21. Hops were searched at 8 sites, which lets a form settle lower.", "r²SCAN": 0.0, "HSE06": 0.09, "DD-PBE0": -0.73, "HISS": -0.86, "HSE06, relaxed": 0.0}, {"member": "In:Ga:Zn = 1:2:0, cooled at 10 K/ps", "note": "Over 8 of 8 sites, with a standard error of about 0.12. Hops were searched at 8 sites, which lets a form settle lower.", "r²SCAN": -0.13, "HSE06": -0.07, "DD-PBE0": -0.97, "HISS": -1.02, "HSE06, relaxed": -0.15}, {"member": "In:Ga:Zn = 1:5:0, cooled at 10 K/ps", "note": "Over 8 of 8 sites, with a standard error of about 0.12. Hops were searched at 8 sites, which lets a form settle lower.", "r²SCAN": -0.71, "HSE06": -0.7, "DD-PBE0": -1.7, "HISS": -1.61, "HSE06, relaxed": -0.77}, {"member": "In:Ga:Zn = 0:1:0, cooled at 10 K/ps", "note": "Over 8 of 8 sites, with a standard error of about 0.13. Hops were searched at 8 sites, which lets a form settle lower.", "r²SCAN": -1.07, "HSE06": -1.15, "DD-PBE0": -2.25, "HISS": -2.1, "HSE06, relaxed": -1.21}], "agreement": {"margin": 0.35, "all methods": {"on_each_member's_sign": {"agree": 2, "disagree": 0, "too_close_to_tell": 5}, "on_each_pair's_order": {"agree": 16, "disagree": 0, "too_close_to_tell": 5}}, "HSE06 against r²SCAN": {"on_each_member's_sign": {"agree": 4, "disagree": 0, "too_close_to_tell": 3}, "on_each_pair's_order": {"agree": 17, "disagree": 0, "too_close_to_tell": 4}, "mean_difference": 0.0729, "mean_absolute_difference_as_percent_of_the_mean_size": 19.8, "mean_absolute_difference_in_changes_between_members_as_percent_of_their_mean_size": 13.6}, "DD-PBE0 against r²SCAN": {"on_each_member's_sign": {"agree": 2, "disagree": 0, "too_close_to_tell": 5}, "on_each_pair's_order": {"agree": 17, "disagree": 0, "too_close_to_tell": 4}, "mean_difference": -0.749, "mean_absolute_difference_as_percent_of_the_mean_size": 155.0, "mean_absolute_difference_in_changes_between_members_as_percent_of_their_mean_size": 44.0}, "HISS against r²SCAN": {"on_each_member's_sign": {"agree": 2, "disagree": 0, "too_close_to_tell": 5}, "on_each_pair's_order": {"agree": 16, "disagree": 0, "too_close_to_tell": 5}, "mean_difference": -0.921, "mean_absolute_difference_as_percent_of_the_mean_size": 190.8, "mean_absolute_difference_in_changes_between_members_as_percent_of_their_mean_size": 10.2}, "HSE06, relaxed against r²SCAN": {"on_each_member's_sign": {"agree": 4, "disagree": 0, "too_close_to_tell": 3}, "on_each_pair's_order": {"agree": 17, "disagree": 0, "too_close_to_tell": 4}, "mean_difference": -0.00429, "mean_absolute_difference_as_percent_of_the_mean_size": 12.1, "mean_absolute_difference_in_changes_between_members_as_percent_of_their_mean_size": 12.5}}}, {"quantity": "the mean over sites of log10 of the rate per second of the lowest hop found at charge 0 (O₂ moves to another place), at 400 °C", "methods_and_checks": ["Plane-wave PAW DFT in our DFT code, in periodic amorphous cells of about 72 metal atoms that a learned potential quenched and r²SCAN relaxed. r²SCAN found the structures, and the hybrids are single points there. DD-PBE0 has 1/ε∞ of exact exchange, and HISS is a double range-separated hybrid. Each site is an O that was chosen beside its cell's widest void. \"HSE06, relaxed\" is no single point, but has each structure converged again in HSE06. At each charge DFT relaxed starting structures about the site. Where a first round of those gave a form of the wanted sort, with an even number of electrons, a learned potential proposed more. The lowest form of that sort was taken, which needn't be the lowest in the cell. Where hops were searched, it then settled, step by step, into any lower minimum that it reaches with its charge kept, either over less than 0.2 eV or, if that minimum is no hop away, by a way no higher than its lowest hop. The film wasn't annealed about it. The two added O stay bonded: as a molecule at 0, a superoxide at −1 and a peroxide at −2. Unlike other even forms, the molecule was relaxed with spin, as a triplet, and has to keep at least 1.4 of its spin of 2 on its own atoms. Two separate added O may lie lower, and so may the charge −4, as two oxide ions. The first starts lay within about 3.5 Å of the chosen O, and were followed wherever they relaxed to. No dispersion correction was added, which would lower a molecule's energy in the film. Its turning and rattling are treated as harmonic vibrations, which is crude in a wide void. A hop moves the defect by over 1.5 Å, or changes which anions are bonded to each other. It keeps its charge all the way, and in r²SCAN has a barrier back of at least 0.15 eV. Ways on which the charge leaves for a band weren't aimed at, and don't count. A hop may only cross the void that it's in, and leaving that can take several times as much, so the lowest doesn't show how mobile it is. It starts beside its cell's widest void, so the barriers to leaving that are probably higher than those between narrower places. Only the triplet's moves to other voids were aimed at, and at most sites only to those in which the molecule has at least 1.6 of its spin. That shuts out narrow voids, and any where it shares its spin with the film's O. A way counts if it keeps 1.4 at every minimum, though it may have less at a saddle. Splitting, or bonding to the film's O as a singlet, may be easier. A hop's barrier is r²SCAN's highest saddle over the start, with no zero-point energy or correction for images. Where it has several, those within 0.1 eV of that one were tested too, and some lower ones, as where its prefactor is large. Its rate adds the waiting time over any of them that lengthens the wait by a quarter or more in some method. An untested one may still be the slowest. A rate is along that one way, and counts no time in any minimum but the start. A hop's end may fall further. A single hop may be undone, so these aren't the activation energies of diffusion. A hop is a site's lowest of its sort in r²SCAN, even where the defect would sooner ionise. A site has no value where none of that sort was converged, and may have none where its search suggests a lower one, so those that have one needn't be typical. Nor has it one in a method in which the hop is shallow, with a filled level at its start or a counted saddle over the conduction edge or within 0.3 eV of it. Of a site's hops that end with the same sort of bonds among anions, only the lowest counts, and none does where a lower way was left unjoined. Rates are from harmonic transition-state theory with quantum modes and no thermal expansion, times Skodje and Truhlar's tunnelling factor for a parabolic barrier. A prefactor is one saddle's rate divided by exp(−barrier/kT), so it includes the zero-point energy, which the barrier leaves out. Every method's rate has r²SCAN's prefactor, in which any other mode within 15 cm⁻¹ of zero counts as 15. Two sites that lead to one form and hop count once. The methods share their sites, so they can agree on a difference that is only the sites' scatter. At 14 sites of seven such defects in two compositions, r²SCAN's search was repeated with about twice the starts and paths. Two, of F and Cl in an O's place, found lower starts and hadn't ended. Of the others' 14 lowest barriers, eight stayed within 0.05 eV, and six fell, by 3 to 23%, so a lower hop is often missed. Converged again in cells four times as large, in r²SCAN at the lower cutoff, 13 barriers moved by 0.06 eV (root mean square; 4% of their mean), and one of them by about 20%. Another, which moves 26 atoms, didn't converge there. At the same structures, 94 r²SCAN barriers, none of them O₂'s, differed in VASP by 0.05 eV (root mean square; 4% of their mean), and the oxide ion's by 9%. Against the RPA at the same structures, 131 barriers of F, Cl, N₂ and the oxide ion differed by 8% in r²SCAN, 4% in HSE06, 5% in DD-PBE0 and 14% in HISS (root mean squares, over their mean of 1.3 eV). These defects' prefactors weren't tested, and nor was the harmonic approximation. We know of no measured barrier or rate that is surely this defect's, so these values are unchecked."], "members": [{"member": "In:Ga:Zn = 3:1:0, cooled at 10 K/ps", "note": "Over 5 of 8 sites, with a standard error of about 2.83. Those that have it needn't be typical. At 5 of them, in some method and with electrons at the conduction edge, the defect may sooner change its charge.", "r²SCAN": 3.8, "HSE06": 3.5, "DD-PBE0": 3.5, "HISS": 3.0}, {"member": "In:Ga:Zn = 1:1:0, cooled at 10 K/ps", "note": "Over 4 of 8 sites, with a standard error of about 2.37. Those that have it needn't be typical. At 4 of them, in some method and with electrons at the conduction edge, the defect may sooner change its charge.", "r²SCAN": -6.6, "HSE06": -8.0, "DD-PBE0": -8.2, "HISS": -9.5, "HSE06, relaxed": -7.7}, {"member": "In:Ga:Zn = 1:2:0, cooled at 10 K/ps", "note": "Over 6 of 8 sites, with a standard error of about 2.77. Those that have it needn't be typical. At 6 of them, in some method and with electrons at the conduction edge, the defect may sooner change its charge.", "r²SCAN": 1.3, "HSE06": 1.3, "DD-PBE0": 1.2, "HISS": 0.7, "HSE06, relaxed": 1.3}, {"member": "In:Ga:Zn = 1:5:0, cooled at 10 K/ps", "note": "Over 4 of 8 sites, with a standard error of about 3.06. Those that have it needn't be typical. At 4 of them, in some method and with electrons at the conduction edge, the defect may sooner change its charge.", "r²SCAN": -2.3, "HSE06": -3.1, "DD-PBE0": -3.2, "HISS": -3.5, "HSE06, relaxed": -3.0}, {"member": "In:Ga:Zn = 0:1:0, cooled at 10 K/ps", "note": "Over 4 of 8 sites, with a standard error of about 3.61. Those that have it needn't be typical. At 4 of them, in some method and with electrons at the conduction edge, the defect may sooner change its charge.", "r²SCAN": -7.6, "HSE06": -9.1, "DD-PBE0": -9.3, "HISS": -10.1, "HSE06, relaxed": -8.9}], "agreement": {"margin": 5.11, "all methods": {"on_each_member's_sign": {"agree": 2, "disagree": 0, "too_close_to_tell": 3}, "on_each_pair's_order": {"agree": 6, "disagree": 0, "too_close_to_tell": 4}}, "HSE06 against r²SCAN": {"on_each_member's_sign": {"agree": 2, "disagree": 0, "too_close_to_tell": 3}, "on_each_pair's_order": {"agree": 6, "disagree": 0, "too_close_to_tell": 4}, "mean_difference": -0.8, "mean_absolute_difference_as_percent_of_the_mean_size": null, "mean_absolute_difference_in_changes_between_members_as_percent_of_their_mean_size": 13.4}, "DD-PBE0 against r²SCAN": {"on_each_member's_sign": {"agree": 2, "disagree": 0, "too_close_to_tell": 3}, "on_each_pair's_order": {"agree": 6, "disagree": 0, "too_close_to_tell": 4}, "mean_difference": -0.92, "mean_absolute_difference_as_percent_of_the_mean_size": null, "mean_absolute_difference_in_changes_between_members_as_percent_of_their_mean_size": 14.7}, "HISS against r²SCAN": {"on_each_member's_sign": {"agree": 2, "disagree": 0, "too_close_to_tell": 3}, "on_each_pair's_order": {"agree": 6, "disagree": 0, "too_close_to_tell": 4}, "mean_difference": -1.6, "mean_absolute_difference_as_percent_of_the_mean_size": null, "mean_absolute_difference_in_changes_between_members_as_percent_of_their_mean_size": 20.5}, "HSE06, relaxed against r²SCAN": {"on_each_member's_sign": {"agree": 2, "disagree": 0, "too_close_to_tell": 2}, "on_each_pair's_order": {"agree": 3, "disagree": 0, "too_close_to_tell": 3}, "mean_difference": -0.775, "mean_absolute_difference_as_percent_of_the_mean_size": null, "mean_absolute_difference_in_changes_between_members_as_percent_of_their_mean_size": 13.9}}}]}